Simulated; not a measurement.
{"formula": "BiAlTeO6", "space_group": "P312", "property": "elastic stiffness", "method": {"name": "r²SCAN, from the stresses under strains of about 1% with the atoms relaxed, at 0 K", "program": "dft", "known_error": "In our tests of r²SCAN on semiconductors and insulators without moments, the bulk modulus was typically 6% from the measured one (167 crystals), and the shear modulus 4%, mostly too high (57)."}, "notes": ["The constants are the independent ones, in Voigt's notation, with x along a and y in the plane of a and b.", "The first three moduli are a polycrystal's, as Hill's means of Reuss's and Voigt's bounds, and they give the sound speeds and the Debye temperature. The hydrostatic bulk modulus is a single crystal's, in the limit of zero pressure. The minimum conductivity is Cahill's estimate of what vibrations alone would carry in the same solid fully disordered, at high temperature, and isn't the crystal's.", "An elastically stable crystal can still have unstable vibrations.", "The values leave out spin–orbit coupling.", "The remaining notes are on the crystal's structure and ground state.", "With spin–orbit coupling a gap in r²SCAN is usually too narrow, so it needn't be nearer the real one than the gap without."], "structure": {"cell": {"a": 5.078, "c": 5.019}, "sites": [["Bi", "1a", 0, 0, 0], ["Al", "1d", "1/3", "2/3", 0.5], ["Te", "1f", "2/3", "1/3", 0.5], ["O", "6l", 0.0024, 0.3749, 0.2893]], "relaxed_in": "r²SCAN", "starting_structure": "a calculated one from the Open Quantum Materials Database"}, "values": {"bulk_modulus_GPa": 156, "shear_modulus_GPa": 77.2, "young_modulus_GPa": 199, "poisson_ratio": 0.29, "elastically_stable": true, "elastic_constants_GPa": {"C11": 300, "C12": 122, "C13": 97.7, "C33": 200, "C44": 79.3, "C15": 29.1}, "density_g_per_cm3": 6.81, "hydrostatic_bulk_modulus_GPa": 152, "bulk_modulus_bounds_GPa": [152, 160], "shear_modulus_bounds_GPa": [72.8, 81.7], "universal_anisotropy_index": 0.67, "bulk_over_shear_modulus": 2.01, "young_moduli_along_x_y_z_GPa": [212, 212, 155], "linear_compressibilities_along_x_y_z_per_TPa": [1.56, 1.56, 3.47], "longitudinal_sound_speed_km_per_s": 6.16, "transverse_sound_speed_km_per_s": 3.37, "mean_sound_speed_km_per_s": 3.76, "debye_temperature_K": 482, "minimum_lattice_thermal_conductivity_W_per_m_K": 1.3}, "ground_state": {"method": "r²SCAN", "program": "dft", "energy_above_hull_meV_per_atom": 0, "magnetic_order": "none"}, "notes_on_the_results": {"notes": ["The remaining notes are on the crystal's structure and ground state.", "Without spin–orbit coupling, a wide gap in r²SCAN of an oxide of Bi is typically within about 10% of the measured edge of absorption."]}, "run_times": {"this_property": ["r²SCAN relaxation in a fixed cell for the elastic constants, 4 runs (9 atoms, 6×6×6 k-mesh): from 13 s (5 steps) to 20 s (6 steps) on 16 vCPUs (AMD EPYC), summing to 66 s.", "r²SCAN relaxation in a fixed cell for the elastic constants (9 atoms, 6×6×6 k-mesh, 1 step): 16 s on 4 vCPUs (AMD EPYC).", "Together these used 19 vCPU-minutes."]}}